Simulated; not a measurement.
{"formula": "WRh3Ga2", "space_group": "P4/mmm", "property": "optical response and colour of a metal", "method": {"name": "r²SCAN", "program": "dft", "known_error": "In our tests on 21 metals, its reflectance near 633 nm missed the measured one by 4 percentage points in the median, but by 19 to 28 in copper, TiN and AuAl₂, and in an earlier test by 38 in VN."}, "notes": ["The spectrum is that of independent particles, without local fields or spin–orbit coupling. The free electrons' damping isn't calculated, but taken as 0.1 eV. The transitions between bands are smeared by 0.1 eV, and their lifetimes, which would smooth peaks and dips, are left out.", "A reflectance is a flat surface's at normal incidence, and the colour is that of its mirror reflection in daylight. They and ε are means over polarisations. The film is free-standing and has that mean ε, and the sunlight is AM1.5G. The sphere is far smaller than the wavelength, and a value for a range is a mean over photon energy.", "The lowest plasmon is taken as the first energy at which ε₁ rises through zero with an ε₂ under 2, or under 5 if that zero is sharp. The strongest peak of energy loss can lie far higher. Over 8 eV ε₁ often grazes zero, so the plasmon can be many eV wide, and another zero could have counted. Its energy hasn't been tested against measurement."], "structure": {"cell": {"a": 2.851, "c": 10.227}, "sites": [["W", "1a", 0, 0, 0], ["Rh", "1d", 0.5, 0.5, 0.5], ["Rh", "2h", 0.5, 0.5, 0.1819], ["Ga", "2g", 0, 0, 0.3417]], "relaxed_in": "r²SCAN", "starting_structure": "a calculated one from the Alexandria database"}, "values": {"unscreened_plasma_energy_of_free_electrons_eV": 4.93, "least_unscreened_plasma_energy_over_polarisations_eV": 4.79, "polarisation_of_plasmon_and_onset": "none, as they are those of the mean ε", "lowest_plasmon_eV": 16.32, "interband_onset_eV": null, "reflectance_percent": {"450 nm": 52, "550 nm": 55, "633 nm": 61, "650 nm": 62}, "permittivity_at_633_nm": {"ε1": -2.8, "ε2": 27}, "interband_ε2": {"0.5 eV": 25, "0.75 eV": 32, "1 eV": 32, "1.25 eV": 34, "1.5 eV": 32, "2 eV": 26, "3 eV": 18, "5 eV": 9.9}, "plasmonic_quality_−ε1/ε2_at_633_nm": 0.1, "colour_CIELAB": {"L*": 80, "a*": 3, "b*": 4, "C*": 5}, "sunlight_absorbed_by_an_opaque_piece_percent": 41, "daylight_through_a_10_nm_film_percent": 21, "width_of_hyperbolic_range_eV": 0.0, "absorption_of_a_small_sphere_in_water_um2_per_um3": {"400 to 700 nm": 12, "700 to 1350 nm": 4.0}, "mean_interband_ε2_from_800_to_2500_nm": 32}, "ground_state": {"method": "r²SCAN", "program": "dft", "energy_above_hull_meV_per_atom": 30, "magnetic_order": "none"}, "notes_on_the_results": {"notes": ["The free electrons' plasma energy is 4.93 eV (5.0 across c and 4.8 along c). The mean ε₁ first rises through zero at 0.86 eV, but with an ε₂ of 36 that is too damped to count as a plasmon. The lowest zero that is sharp, or has little loss, is the plasmon at 16.32 eV.", "Up to 8 eV, the mean ε₂ of the transitions between bands has a local peak of 34 at 1.3 eV. It is already over 1 at 0.3 eV, the lowest energy that is looked at, so no onset is given. A clear window, in which it stays under 1 just above the plasmon, is looked for only where the plasmon lies under 5 eV.", "At 633 nm, by axis, ε is 1.7 + 29i across c and −12 + 25i along c. Depending on the polarisation, it reflects 59% across c and 67% along c, a contrast of 9 points by the unrounded values.", "The absorption of a small sphere of it in water has no strong, clear peak between 0.5 and 5 eV, but rises to 52 μm² per μm³ by 5 eV. The sphere's plasmon needs ε₁ near −3.5 and a small ε₂.", "From 1.34 eV to 2.78 eV, ε₁ is negative for one polarisation and positive for another, and that is the widest of several such stretches. But to count as hyperbolic it has to be larger in size than ε₂ in both, and no such range is 0.05 eV wide. Within that stretch it comes nearest at 1.77 eV, where ε is 8.2 + 31i across c and −9.0 + 33i along c."]}, "run_times": {"this_property": ["r²SCAN single point with independent-particle optics (6 atoms, 726 k-points, 363-point k-mesh for the optics, 94 bands, k·p interpolation between the k-points): 38 s on 4 vCPUs (AMD EPYC)."]}}